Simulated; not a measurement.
{"formula": "La2Mg4NiPd", "space_group": "Amm2", "property": "Bader charges", "method": {"name": "r²SCAN, with Bader's analysis of the density", "program": "our DFT code", "known_error": "In our tests on over 100 crystals, our DFT code's and VASP's mean charges of an element differed by 0.01 e in the median, and by about 0.3 e at most, in perchlorates, where our DFT code's match a calculation with all the electrons."}, "notes": ["Sites are numbered by element in the order of the structure's list, and are given only where an element's atoms differ by 0.05 e or more.", "A Bader charge is not an oxidation state: in a salt it's usually smaller, and in an alloy it also counts how the atoms share the space.", "Our own script averages the atoms' charges, and gives any maximum of the density on a bond between two like atoms of a non-metal or metalloid to those atoms.", "Electrons between the atoms, as in an electride, count as an atom's unless the density has a maximum there."], "values": {"mean_charges_e": {"La": 1.09, "Mg": 0.93, "Ni": -2.93, "Pd": -2.99}, "charges_of_unlike_sites_e": {"La1": 1.02, "La2": 1.17, "Mg1": 1.02, "Mg2": 0.85}, "mean_basin_volumes_Å3": {"La": 27.0, "Mg": 12.9, "Ni": 38.1, "Pd": 41.0}}, "structure": {"cell": {"a": 8.313, "b": 4.313, "c": 10.304}, "sites": [["La", "2a", 0, 0, 0], ["La", "2b", 0.5, 0, 0.1165], ["Mg", "4c", 0.1905, 0, 0.7129], ["Mg", "4c", 0.299, 0, 0.4011], ["Ni", "2a", 0, 0, 0.2777], ["Pd", "2b", 0.5, 0, 0.8345]], "relaxed_in": "r²SCAN", "starting_structure": "a calculated one from the Open Quantum Materials Database"}, "ground_state": {"method": "r²SCAN", "program": "our DFT code", "energy_above_hull_meV_per_atom": 3, "magnetic_order": "none"}, "run_times": {"this_property": ["Our DFT code, r²SCAN single point with Bader charges (8 atoms, 480 k-points): 57 s on 4 vCPUs (AMD EPYC)."]}}